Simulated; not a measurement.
{"formula": "BaLa2ZnO5", "space_group": "I4/mcm", "property": "the electronic and static permittivities, Born charges and optical vibrations at Γ", "method": {"name": "the dielectric response, starting from the crystal as relaxed in RPBE", "program": "our DFT code", "run_in": "RPBE", "as_run": ["Our DFT code calculated the response to a field and the vibrations at Γ by perturbation theory in RPBE, for the relaxed crystal. The k-mesh may be coarse for the vibrations. It wasn't refined further, since a small error in their forces would change the static permittivity by under 4%."], "by_quantity": ["birefringence: RPBE, of the electrons alone, at long wavelengths; in size", "refractive index: RPBE, of the electrons alone, at long wavelengths"], "in_general": "Perturbation theory gives the electronic permittivity and, except in most magnets, the Born charges. Where it can't take the ground state's functional, another stands in. Harmonic vibrations give the ions' part. Against measurements, r²SCAN's electronic permittivity was typically 5% off (HSE06's 2%), at worst 31% high or 66% low, and the top frequency 3%. Across 120 crystals, r²SCAN's static permittivity was typically 4% off below 20, and 21% above. Our DFT code gives the electrons' response and force constants. A repeat uses VASP. Our own scripts take slopes where runs give only forces or Berry phases, impose symmetry and sum rules, find the modes, and apply Gonze and Lee's formulas."}, "notes": ["Our DFT code calculated the response to a field and the vibrations at Γ by perturbation theory in RPBE, for the relaxed crystal. The k-mesh may be coarse for the vibrations. It wasn't refined further, since a small error in their forces would change the static permittivity by under 4%."], "values": {"electronic_permittivity": 4.74, "static_permittivity": 55.3, "refractive_index": 2.178, "birefringence": 0.023, "lowest_optical_vibration_at_Γ_in_cm⁻¹": 51, "highest_vibration_at_Γ_without_the_longitudinal_shift_in_cm⁻¹": 578, "highest_vibration_at_Γ_with_the_longitudinal_shift_in_cm⁻¹": 581}, "structure": {"cell": {"a": 7.013, "c": 11.83}, "sites": [["Ba", "4a", 0, 0, 0.25], ["La", "8h", 0.1782, 0.6782, 0], ["Zn", "4b", 0, 0.5, 0.25], ["O", "4c", 0, 0, 0], ["O", "16l", 0.1456, 0.6456, 0.367]], "relaxed_in": "RPBE", "starting_structure": "a measured one from the Crystallography Open Database"}, "notes_on_the_results": {"notes": ["Electronic permittivity ε∞, with the ions held: 4.78 in the plane of a and b and 4.68 along c, with a mean of 4.74. Well below the gap and above the vibrations, the mean gives a refractive index of 2.178, and the birefringence is 0.023, with the lower index for a field along c.", "Born charges in e, as means over directions: Ba +2.75 (principal values +2.56, +2.56 and +3.11), La +4.12 (principal values +3.59, +4.19 and +4.59), Zn +2.05 (principal values +1.73, +1.73 and +2.69), O1 −2.74 (principal values −3.13, −3.13 and −1.96), O2 −2.58 (principal values −3.27, −2.23 and −2.23).", "Static permittivity, with the ions free and the cell held: 63.3 in the plane of a and b and 39.5 along c, with a mean of 55.3. Of the 50.6 that the ions add to the mean, 25.5 comes from the vibration at 99 cm⁻¹ (kinetic energy 44% La, 40% O and 16% Zn), 7.02 from that at 79 cm⁻¹ (68% Ba and 20% O) and 5.88 from that at 78 cm⁻¹ (70% Ba, 18% La and 12% O). The polar vibrations' mean frequency, weighted by what each adds and taken over inverse squares, is 99 cm⁻¹.", "Optical vibrations at Γ, without the longitudinal shift, run from 51 to 578 cm⁻¹, and number 51. The lowest one's kinetic energy is 79% Ba and 19% La, and the highest one's 100% O. With the field that a long polar wave brings, the highest frequency in any direction is 581 cm⁻¹, and that vibration's kinetic energy is 88% O."]}, "run_times": {"this_calculation": ["Our DFT code, RPBE DFPT Γ-point phonons, permittivity and Born charges with their ground state (18 atoms, 32 k-points, 32-point k-mesh for the density and further k-points of its own for the field's response): 28 s on 16 vCPUs (Intel Xeon)."]}}